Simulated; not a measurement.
{"formula": "BaTaSe3", "space_group": "P2_1/c", "property": "relaxed structure and formation energy", "method": {"name": "r²SCAN+rVV10", "program": "dft"}, "notes": ["The values with spin–orbit coupling rest on a further run, with no atom moved. All the others leave it out.", "The hull is built from a list of measured and predicted phases of these elements, in the same method. Most of those were relaxed by a learned potential and then loosely by DFT, which in a few left the potential's cell as it was.", "In our tests the cohesive energies of 22 transition metals missed by 0.4 eV per atom on average, and a compound carries its elements' errors in proportion.", "A label such as Se1 counts that element's sites, in the structure's order.", "The formation energy is relative to bcc Ba, bcc Ta and trigonal Se."], "caution": "Some of these results are doubtful; see the notes after them.", "values": {"formation_energy_eV_per_atom": -1.426, "energy_above_hull_meV_per_atom": 107, "cohesive_energy_eV_per_atom": 5.16, "band_gap_eV": 0.83, "gap_is_direct": false, "least_direct_gap_eV": 0.91, "density_g_per_cm3": 6.71, "volume_Å3_per_atom": 27.49, "magnetic_order": "none", "formation_energy_with_spin_orbit_eV_per_atom": -1.425, "band_gap_with_spin_orbit_eV": 0.81, "least_direct_gap_with_spin_orbit_eV": 0.88, "dimensions_of_bonding": 3, "is_polar": false, "nearest_neighbours_Å": {"Ta–Se": 2.49, "Ba–Se": 3.17}, "neighbours": {"Ba": "8 Se at 3.17 to 3.58 Å", "Ta": "6 Se (5 at 2.49 to 2.75 and 1 at 3.28 Å) and 1 Ta at 3.05 Å [TaSe₆ octahedron, uneven bonds, angles 72 to 109°]", "Se1": "1 Ta at 2.53 Å and 4 Ba at 3.17 to 3.58 Å", "Se2": "2 Ta at 2.50 and 2.75 Å (101° apart) and 2 Ba at 3.17 and 3.24 Å", "Se3": "3 Ta (1 at 2.49, 1 at 2.53 and 1 at 3.28 Å, the nearest two 75° apart) and 2 Ba at 3.36 and 3.55 Å"}, "lowest_mixture_of_other_formulas": [{"formula": "Ba3Ta2Se8", "space_group": "P2", "share_of_atoms": 0.52, "formation_energy_eV_per_atom": -1.608, "structure_is_by_analogy": true}, {"formula": "BaTa3Se6", "space_group": "P6_3/mcm", "share_of_atoms": 0.4, "formation_energy_eV_per_atom": -1.246, "structure_is_by_analogy": true}, {"formula": "BaSe", "space_group": "Fm-3m", "share_of_atoms": 0.08, "formation_energy_eV_per_atom": -2.395, "structure_is_from": "the Materials Project"}], "energy_above_that_mixture_meV_per_atom": 100}, "structure": {"cell": {"a": 9.113, "b": 6.494, "c": 10.629, "beta": 119.05}, "sites": [["Ba", "4e", 0.1424, 0.221, 0.1507], ["Ta", "4e", 0.4326, 0.7074, 0.4282], ["Se", "4e", 0.1325, 0.6919, 0.2248], ["Se", "4e", 0.3112, 0.0708, 0.4749], ["Se", "4e", 0.4447, 0.5789, 0.6535]], "relaxed_in": "r²SCAN+rVV10", "before_relaxation": {"source": "a calculated one from the Alexandria database", "space_group": "P2_1/c", "cell": {"a": 8.91, "b": 6.416, "c": 12.664, "beta": 110.99}, "sites": [["Ba", "4e", 0.206, 0.2089, 0.2283], ["Ta", "4e", 0.4396, 0.7083, 0.4526], ["Se", "4e", 0.1709, 0.6965, 0.2956], ["Se", "4e", 0.3142, 0.0741, 0.5102], ["Se", "4e", 0.4427, 0.575, 0.6384]]}}, "notes_on_the_results": {"notes": ["DFT reaches this structure both by itself and after a learned potential has taken the relaxation's first steps. No distortion of lower symmetry was looked for, except any that an order of spins or orbitals brings, so the crystal may be unstable against one.", "The crystal's relaxation moved far from the starting structure.", "Through its 8 Se, Ba shares faces with 2 Ta, edges with 6 Ba and 2 Ta, and corners with 4 Ba and 4 Ta. Through its 6 Se, Ta shares faces with 2 Ba, edges with 2 Ba and 2 Ta, and corners with 4 Ba and 4 Ta (Ta–Se–Ta 135 to 146°).", "The crystal lies 107 meV per atom above another structure of this formula, one from the Materials Project in space group P6_3/mmc. That structure has a formation energy of −1.534 eV per atom and 26.1 Å³ per atom, and is listed with 10 atoms in its primitive cell. On its own mesh of k-points, that structure's gap is zero in r²SCAN+rVV10. The Materials Project or the COD lists a sample in that space group.", "No moments survive from a start with parallel spins.", "The band gap is indirect, from a point near k = (0.09, 0, −0.54) to a point near k = (0.17, 0.24, 0.31). At their nearest, the two edges' k-points lie 0.25 Å⁻¹ apart. The least direct gap lies at a point near k = (0.03, 0.01, 0.44). Here k is in the reciprocal axes of the conventional cell.", "At its size, the gap in r²SCAN+rVV10 is typically 20 to 40% too narrow, by our tests, and can be under half the real one."], "on_the_method": {"known_error": "On compounds with a large volume per atom in our tests, it missed measured formation enthalpies by 0.06 eV per atom and volumes by 1.7% on average. Its competing phases and elements may have used any of our builds. Put on one zero, their energies agreed within 0.13 meV per atom in nine of ten, but about one magnetic run in fifty ended in another state."}}, "run_times": {"relaxation_and_ground_state": ["The learned potential PET-MAD, first guess at the structure, which DFT may not use (20 atoms): 22 s on 4 vCPUs (AMD EPYC).", "r²SCAN+rVV10 single point, 5 runs (20 atoms): from 15 s (18 k-points, spin-polarised) to 33 s (96 k-points) on 16 vCPUs (Intel Xeon), summing to 2.0 min.", "r²SCAN+rVV10 single point (20 atoms, 24 k-points): 30 s on 4 vCPUs (Intel Xeon).", "r²SCAN+rVV10 relaxation, 4 runs (20 atoms): from 12 s (24 k-points, 2 steps) to 70 s (36 k-points, 12 steps) on 16 vCPUs (Intel Xeon), summing to 2.3 min.", "r²SCAN+rVV10 single point with band energies, 4 runs (20 atoms, 48 k-points): from 29 s (bands at 17 k-points) to 55 s (bands at 102 k-points) on 16 vCPUs (Intel Xeon), summing to 3.0 min.", "r²SCAN+rVV10+SOC single point with band energies (20 atoms, 24 k-points, bands at 17 k-points): 73 s on 16 vCPUs (Intel Xeon).", "Together these used 2.3 vCPU-hours."]}}